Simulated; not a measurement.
{"material": "amorphous SiO₂/largely crystalline HfO₂ with an oxide layer of 75% Ag and 25% Be", "family": "dipole layers between amorphous silica and largely crystalline hafnia", "design": {"dopant": "Be", "codopant": "Ag", "share": 75}, "added_cations_1e14_per_cm2": {"Ag": 5.44, "Be": 1.81}, "method": "Learned potentials made this structure. NEP89 quenched the two films, and PET-MAD relaxed them, and then, with every mass set to 25 u, melted the middle of the stack at 5000 K, held it at 3200 K for 4.5 ps, cooled it to 1400 K in 9 ps and then to 100 K, and relaxed it. r²SCAN at 500 eV (PAW, Γ point, dipole correction) then relaxed it for up to 12 steps, towards 0.12 eV/Å. Atoms tagged 0 stayed where the potentials put them, and those tagged 2 moved as one body. The undoped stacks' and crystalline oxides' values were calculated beforehand in the DFT code, with the same PAW files. A threshold shift is the vacuum step of a blank, which is the same stack with a layer of HfO₂, less this stack's.", "check_against_measurements": "This method missed its check: for six elements, differences between mean shifts were 0.32 V off, where 0.25 was allowed and predicting no change gives 0.44. That supports a large change's direction, and not its size. The other quantities are unchecked. No measured shift was compared for Ag. No measured shift was compared for Be.", "limits": "There is no silicon channel, gate metal or fixed charge, and the layer was put at the interface by hand. The potentials have no explicit long-range electrostatics. PET-MAD's energies favour large dipoles more than r²SCAN's do, so it probably exaggerates differences between layers. The slab's free faces can set its gap. The melt's height is fixed by an assumed volume for each oxide, which the added thickness mostly repeats.", "note": "This is one small glass. Its step scatters from glass to glass by 0.6 to 1.2 V, depending on the layer, so only the mean of many is a prediction. A state's shares are as the DFT code divides it among the atoms, and another division would give other shares.", "zero_of_the_shifts": "The blank only adds HfO₂ to HfO₂, which should shift nothing, yet its vacuum step lies 0.26 ± 0.05 V from that of the stack with no layer, for an unknown cause. So the zero of these shifts is unsure by about that much, and those from the blank were mostly more negative than the measured ones.", "threshold_shift_of_all_cells_V": {"mean": -0.872, "standard_error": 0.078, "cells": 122, "mean_from_the_stack_with_no_layer": -0.612}, "r2SCAN": {"vacuum_step_hafnia_less_silica_eV": -1.852, "slab_gap_eV": 2.318, "highest_filled_state_shares": {"Si": 0.02, "O": 0.35, "Hf": 0.01, "Ag": 0.62, "Be": 0.0}, "lowest_empty_state_shares": {"Si": 0.02, "O": 0.37, "Hf": 0.06, "Ag": 0.54, "Be": 0.0}, "threshold_shift_V": -0.55, "largest_force_left_eV_per_angstrom": 0.107, "dopants": {"Ag": {"effective_coordination_number": 2.29, "oxygen_bond_angstrom": 2.175, "share_of_its_oxygens_on_Si": 0.67, "share_of_its_oxygens_on_Hf": 0.58}, "Be": {"effective_coordination_number": 3.09, "oxygen_bond_angstrom": 1.569, "share_of_its_oxygens_on_Si": 0.5, "share_of_its_oxygens_on_Hf": 0.5}}, "Si_O_Si_bridges": 42, "oxygens_on_one_Si": 12, "O_O_bonds": 0}, "structure_from_the_learned_potentials": {"cell_angstrom": [10.5, 10.5, 28.0], "elements": "Si O O O O O Si Si Si O O Si O O O O Si O Si O O Si Si O O O Si O O Si O O Si Si O Si O Si O O Si Si Si O O O O O Si O O O O O O O O O Si O O O Si O Si O Si O O O Si O Hf Hf Hf O O O O O O O O O O O O Hf Hf Hf O O Hf Hf Hf O Hf Hf O Hf Hf O O O O O Hf O O O Hf Hf O Hf O O O Hf O Hf O O O O O O O O Hf O O O O O O Hf Hf Hf O Hf O O O O Ag Ag O O Be Ag Ag O O Be O Ag Ag", "tags": "1110001011101001010110000001010001111000110010010101001010110110100101012222112221122111111211222121212111221111211122122111122222122121222111221111111111111", "positions_angstrom": [[1.353, 6.203, 12.454], [9.129, 5.44, 9.72], [5.341, 9.561, 9.964], [1.648, 9.165, 5.496], [3.771, 7.743, 5.119], [7.476, 1.032, 5.76], [7.234, 7.61, 15.666], [8.667, 5.42, 8.173], [9.187, 6.533, 10.926], [3.418, 9.481, 11.643], [6.287, 4.11, 10.675], [5.131, 8.196, 5.906], [0.312, 2.425, 14.041], [7.151, 5.95, 8.053], [3.136, 3.356, 7.062], [9.404, 8.088, 10.523], [9.757, 3.975, 6.15], [10.316, 5.992, 11.96], [4.71, 3.02, 7.034], [3.929, 3.1, 10.888], [1.956, 4.12, 9.348], [0.182, 9.459, 6.113], [2.316, 7.725, 5.815], [6.136, 0.165, 7.782], [9.752, 8.157, 5.775], [8.655, 4.036, 7.339], [6.038, 0.501, 6.222], [5.465, 7.874, 12.004], [9.465, 2.635, 5.345], [2.423, 3.75, 10.866], [4.958, 1.707, 6.096], [1.26, 6.576, 5.396], [10.224, 6.617, 5.96], [4.542, 8.547, 10.91], [8.434, 7.161, 16.75], [5.375, 2.872, 10.151], [4.013, 9.8, 16.977], [5.891, 5.716, 7.064], [1.317, 1.88, 8.363], [0.708, 3.971, 6.867], [6.389, 0.096, 9.387], [6.972, 4.833, 11.974], [0.189, 0.71, 8.522], [9.818, 6.382, 7.532], [8.94, 10.203, 12.108], [0.458, 9.828, 7.688], [9.933, 0.17, 5.397], [6.184, 1.46, 10.331], [9.016, 1.282, 6.113], [1.48, 2.622, 11.6], [6.062, 6.858, 5.89], [10.37, 0.174, 10.01], [9.345, 1.273, 7.734], [4.539, 5.926, 7.956], [3.735, 7.582, 9.827], [2.402, 7.455, 7.425], [1.533, 7.828, 12.331], [9.585, 5.311, 5.222], [2.306, 9.221, 12.764], [6.011, 5.537, 13.052], [4.741, 8.423, 7.476], [7.601, 1.676, 17.044], [1.471, 1.817, 13.048], [5.104, 2.772, 8.578], [9.142, 9.72, 10.6], [5.697, 9.625, 5.399], [1.774, 3.389, 7.933], [2.342, 5.24, 11.537], [5.662, 4.224, 6.464], [8.021, 3.813, 12.612], [3.788, 7.325, 8.232], [7.882, 10.046, 9.632], [4.295, 4.482, 22.442], [7.795, 9.735, 22.46], [6.045, 1.818, 21.345], [7.795, 0.703, 21.067], [2.315, 9.905, 18.867], [1.529, 0.182, 12.904], [6.047, 8.441, 22.829], [4.296, 3.23, 20.857], [7.799, 8.484, 20.874], [7.386, 7.781, 14.077], [10.491, 4.911, 15.808], [6.043, 5.63, 22.874], [6.042, 0.384, 22.881], [6.096, 2.018, 19.301], [6.07, 9.798, 18.713], [1.631, 3.859, 15.19], [4.385, 8.531, 18.753], [4.8, 5.513, 16.873], [5.979, 7.277, 19.102], [4.295, 0.702, 21.06], [10.037, 6.051, 17.379], [0.603, 3.279, 18.708], [4.295, 9.737, 22.456], [0.795, 0.704, 21.06], [0.795, 4.484, 22.447], [7.782, 2.958, 18.556], [4.297, 8.482, 20.873], [5.992, 0.414, 16.874], [7.794, 4.482, 22.445], [3.697, 4.954, 18.551], [2.545, 0.387, 22.878], [9.568, 2.05, 19.21], [6.938, 8.982, 16.558], [0.904, 7.684, 17.086], [2.547, 7.072, 21.354], [9.542, 3.19, 22.82], [9.238, 4.346, 18.188], [1.659, 5.582, 13.919], [4.481, 3.128, 18.786], [0.59, 8.789, 18.81], [9.548, 8.443, 22.83], [7.747, 8.507, 18.557], [1.159, 5.188, 18.364], [1.476, 10.255, 16.288], [7.796, 5.958, 21.061], [9.544, 1.821, 21.349], [2.562, 7.293, 19.303], [9.547, 7.074, 21.355], [2.547, 5.631, 22.875], [4.377, 1.802, 17.233], [9.582, 7.206, 19.171], [6.059, 4.144, 17.837], [2.498, 2.222, 19.17], [2.546, 3.191, 22.812], [0.79, 3.23, 20.863], [9.546, 0.386, 22.881], [2.545, 1.82, 21.343], [7.795, 3.231, 20.86], [6.037, 0.445, 14.943], [9.545, 5.631, 22.875], [0.797, 5.955, 21.061], [9.37, 9.678, 18.51], [0.796, 8.481, 20.873], [2.568, 0.867, 17.486], [0.795, 9.737, 22.456], [6.046, 7.073, 21.353], [6.044, 3.189, 22.814], [2.527, 8.602, 16.09], [6.15, 6.443, 15.847], [1.358, 2.599, 16.908], [4.296, 5.956, 21.056], [2.545, 8.443, 22.827], [8.973, 1.79, 15.242], [3.99, 5.378, 13.625], [3.435, 4.542, 15.821], [3.826, 7.298, 17.111], [6.491, 7.103, 12.865], [4.513, 1.548, 14.168], [8.514, 1.805, 12.266], [7.721, 6.308, 11.617], [2.708, 2.523, 13.889], [2.489, 5.894, 18.66], [2.904, 8.793, 14.21], [9.09, 4.585, 14.255], [7.395, 10.159, 13.571]]}, "structure_after_r2SCAN": {"cell_angstrom": [10.5, 10.5, 28.0], "elements": "Si O O O O O Si Si Si O O Si O O O O Si O Si O O Si Si O O O Si O O Si O O Si Si O Si O Si O O Si Si Si O O O O O Si O O O O O O O O O Si O O O Si O Si O Si O O O Si O Hf Hf Hf O O O O O O O O O O O O Hf Hf Hf O O Hf Hf Hf O Hf Hf O Hf Hf O O O O O Hf O O O Hf Hf O Hf O O O Hf O Hf O O O O O O O O Hf O O O O O O Hf Hf Hf O Hf O O O O Ag Ag O O Be Ag Ag O O Be O Ag Ag", "tags": "1110001011101001010110000001010001111000110010010101001010110110100101012222112221122111111211222121212111221111211122122111122222122121222111221111111111111", "positions_angstrom": [[1.282, 6.163, 12.46], [9.126, 5.412, 9.717], [5.354, 9.497, 9.965], [1.648, 9.165, 5.496], [3.771, 7.743, 5.119], [7.476, 1.032, 5.76], [6.984, 7.479, 15.599], [8.667, 5.42, 8.173], [9.144, 6.514, 10.914], [3.387, 9.463, 11.623], [6.234, 4.091, 10.608], [5.131, 8.196, 5.906], [0.167, 2.331, 13.935], [7.151, 5.95, 8.053], [3.136, 3.356, 7.062], [9.371, 8.063, 10.499], [9.757, 3.975, 6.15], [10.245, 5.97, 11.974], [4.71, 3.02, 7.034], [3.878, 3.062, 10.888], [1.949, 4.135, 9.339], [0.182, 9.459, 6.113], [2.316, 7.725, 5.815], [6.136, 0.165, 7.782], [9.752, 8.157, 5.775], [8.655, 4.036, 7.339], [6.038, 0.501, 6.222], [5.386, 7.818, 12.009], [9.465, 2.635, 5.345], [2.373, 3.715, 10.85], [4.958, 1.707, 6.096], [1.26, 6.576, 5.396], [10.224, 6.617, 5.96], [4.508, 8.516, 10.903], [8.146, 7.002, 16.702], [5.324, 2.836, 10.146], [3.719, 9.644, 16.909], [5.891, 5.716, 7.064], [1.317, 1.88, 8.363], [0.708, 3.971, 6.867], [6.367, 0.068, 9.386], [6.923, 4.796, 11.9], [0.189, 0.71, 8.522], [9.818, 6.382, 7.532], [8.887, 10.134, 12.105], [0.458, 9.828, 7.688], [9.933, 0.17, 5.397], [6.111, 1.415, 10.338], [9.016, 1.282, 6.113], [1.392, 2.58, 11.516], [6.062, 6.858, 5.89], [10.351, 0.154, 10.007], [9.345, 1.273, 7.734], [4.539, 5.926, 7.956], [3.7, 7.564, 9.822], [2.402, 7.455, 7.425], [1.495, 7.776, 12.262], [9.585, 5.311, 5.222], [2.24, 9.179, 12.701], [5.938, 5.445, 12.986], [4.741, 8.423, 7.476], [7.31, 1.523, 16.949], [1.351, 1.761, 12.953], [5.104, 2.772, 8.578], [9.12, 9.698, 10.587], [5.697, 9.625, 5.399], [1.774, 3.389, 7.933], [2.276, 5.176, 11.575], [5.662, 4.224, 6.464], [7.971, 3.753, 12.498], [3.788, 7.325, 8.232], [7.87, 10.046, 9.618], [3.974, 4.303, 22.354], [7.474, 9.556, 22.372], [5.724, 1.639, 21.257], [7.474, 0.524, 20.98], [1.999, 9.735, 18.772], [1.444, 0.131, 12.812], [5.726, 8.261, 22.742], [3.975, 3.05, 20.769], [7.478, 8.305, 20.787], [7.268, 7.665, 14.038], [10.29, 4.783, 15.735], [5.722, 5.45, 22.787], [5.721, 0.204, 22.793], [5.781, 1.85, 19.209], [5.773, 9.62, 18.636], [1.446, 3.752, 15.124], [4.085, 8.376, 18.668], [4.571, 5.39, 16.844], [5.665, 7.091, 19.013], [3.974, 0.523, 20.972], [9.756, 5.889, 17.299], [0.297, 3.107, 18.615], [3.974, 9.557, 22.369], [0.474, 0.524, 20.973], [0.474, 4.304, 22.36], [7.478, 2.788, 18.469], [3.976, 8.302, 20.786], [5.7, 0.246, 16.78], [7.473, 4.303, 22.358], [3.413, 4.806, 18.485], [2.224, 0.207, 22.79], [9.258, 1.887, 19.126], [6.664, 8.84, 16.492], [0.617, 7.517, 16.995], [2.226, 6.893, 21.266], [9.221, 3.011, 22.733], [8.943, 4.164, 18.055], [1.549, 5.57, 13.946], [4.176, 2.967, 18.692], [0.301, 8.597, 18.73], [9.227, 8.263, 22.743], [7.453, 8.335, 18.48], [0.862, 5.012, 18.309], [1.202, 10.103, 16.172], [7.475, 5.778, 20.974], [9.223, 1.642, 21.261], [2.232, 7.118, 19.22], [9.226, 6.894, 21.268], [2.226, 5.452, 22.787], [4.077, 1.642, 17.144], [9.286, 7.018, 19.096], [5.782, 3.99, 17.787], [2.188, 2.04, 19.085], [2.225, 3.011, 22.725], [0.47, 3.051, 20.776], [9.225, 0.206, 22.794], [2.224, 1.64, 21.256], [7.474, 3.051, 20.772], [5.8, 0.273, 14.859], [9.224, 5.451, 22.788], [0.476, 5.776, 20.973], [9.074, 9.489, 18.443], [0.474, 8.302, 20.786], [2.271, 0.71, 17.387], [0.474, 9.558, 22.368], [5.725, 6.894, 21.266], [5.723, 3.009, 22.726], [2.251, 8.449, 15.994], [5.857, 6.342, 15.742], [1.093, 2.464, 16.814], [3.976, 5.776, 20.969], [2.224, 8.264, 22.74], [8.803, 1.621, 15.19], [3.933, 5.183, 13.601], [3.253, 4.378, 15.784], [3.526, 7.142, 17.045], [6.399, 7.02, 12.835], [4.348, 1.469, 14.098], [8.447, 1.729, 12.238], [7.662, 6.275, 11.574], [2.567, 2.48, 13.814], [2.193, 5.728, 18.559], [2.781, 8.755, 14.169], [8.919, 4.438, 14.209], [7.241, 10.1, 13.484]]}, "run_times": ["melt and quench of 2 cells with the learned potential PET-MAD, 64 runs (157 atoms): 2,013 to 5,368 s each on 4 vCPUs (AMD EPYC, Intel Xeon).", "r²SCAN relaxation, 124 runs (157 atoms): 107 to 749 s each on 16 vCPUs (AMD EPYC, Intel Xeon).", "HSE06 single point, 4 runs (157 atoms): 592 to 692 s each on 16 vCPUs (AMD EPYC)."]}